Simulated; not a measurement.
{"series": "Ions by the loss of F from ZrF2(NMe2)ₙ, in the gas", "what_changes": "the number of NMe2 ligands, n", "about": "These values are gathered from the members' own records, and the series may have further members that aren't given here. A pair of members is compared in the methods that have both. The methods disagree on it if two put it in opposite orders, each by more than any stated margin, and it's otherwise too close to tell if one is within that margin. Signs are counted likewise. A percentage is null where the mean size is within the margin. Agreement between methods doesn't show that they're right.", "quantities": [{"quantity": "the threshold at 0 K of dissociative attachment, with the electron on what is lost, in eV", "methods_and_checks": ["A threshold is the least energy that an electron has to bring for the parts at rest, with no barrier or resonance calculated, and a negative one means that the step gives out energy. Single points in PySCF, in a triple-zeta basis with diffuse functions (quadruple zeta for CCSD(T)), on ωB97X-D3(BJ) structures, with a shared spin–orbit shift and, unless the value is vertical, zero-point energy. A member may never have been made. Each ion has the lowest form that any start reached. Other isomers weren't searched for, and may lie lower. Thresholds of attachment aren't checked against measurements."], "members": [{"member": "e⁻ + ZrF2(NMe2) → ZrF(NMe2) + F⁻", "note": "The methods disagree on the spin of ZrF(NMe2): the singlet is lower in ωB97M-V, by up to 0.04 eV. The relaxed ZrF(NMe2) is taken as the triplet in every method.", "ωB97M-V": 3.73, "PBE0-D3(BJ)": 3.64, "r²SCAN-D4": 3.7, "B2GP-PLYP-D3(BJ)": 3.69, "CCSD(T)": 3.74}, {"member": "e⁻ + ZrF2(NMe2)2 → ZrF(NMe2)2 + F⁻", "ωB97M-V": 3.4, "PBE0-D3(BJ)": 3.32, "r²SCAN-D4": 3.36, "B2GP-PLYP-D3(BJ)": 3.36}], "agreement": {"margin": 0.05, "all methods": {"on_each_member's_sign": {"agree": 2, "disagree": 0}, "on_each_pair's_order": {"agree": 1, "disagree": 0}}, "PBE0-D3(BJ) against ωB97M-V": {"on_each_member's_sign": {"agree": 2, "disagree": 0}, "on_each_pair's_order": {"agree": 1, "disagree": 0}, "mean_difference": -0.085, "mean_absolute_difference_as_percent_of_the_mean_size": 2.4, "mean_absolute_difference_in_changes_between_members_as_percent_of_their_mean_size": 3.0}, "r²SCAN-D4 against ωB97M-V": {"on_each_member's_sign": {"agree": 2, "disagree": 0}, "on_each_pair's_order": {"agree": 1, "disagree": 0}, "mean_difference": -0.035, "mean_absolute_difference_as_percent_of_the_mean_size": 1.0, "mean_absolute_difference_in_changes_between_members_as_percent_of_their_mean_size": 3.0}, "B2GP-PLYP-D3(BJ) against ωB97M-V": {"on_each_member's_sign": {"agree": 2, "disagree": 0}, "on_each_pair's_order": {"agree": 1, "disagree": 0}, "mean_difference": -0.04, "mean_absolute_difference_as_percent_of_the_mean_size": 1.1, "mean_absolute_difference_in_changes_between_members_as_percent_of_their_mean_size": 0.0}}}, {"quantity": "the threshold at 0 K of dissociative ionisation, in eV", "methods_and_checks": ["A threshold is the least energy that an electron has to bring for the parts at rest, with no barrier or resonance calculated, and a negative one means that the step gives out energy. Single points in PySCF, in a triple-zeta basis with diffuse functions (quadruple zeta for CCSD(T)), on ωB97X-D3(BJ) structures, with a shared spin–orbit shift and, unless the value is vertical, zero-point energy. A member may never have been made. Each ion has the lowest form that any start reached. Other isomers weren't searched for, and may lie lower. The check that follows covers only the members that are marked as within it. On 16 measured thresholds of dissociative ionisation (of halomethanes, three hydrides and three carbonyls), ωB97M-V is off by a mean of 0.25 eV (2.1%), which passes the limit of 3% that was set beforehand, as do its trends."], "members": [{"member": "e⁻ + ZrF2(NMe2) → ZrF(NMe2)⁺ + F + 2 e⁻", "ωB97M-V": 13.06, "PBE0-D3(BJ)": 12.94, "r²SCAN-D4": 13.04, "B2GP-PLYP-D3(BJ)": 13.06, "CCSD(T)": 13.13}, {"member": "e⁻ + ZrF2(NMe2)2 → ZrF(NMe2)2⁺ + F + 2 e⁻", "ωB97M-V": 12.57, "PBE0-D3(BJ)": 12.37, "r²SCAN-D4": 12.49, "B2GP-PLYP-D3(BJ)": 12.5}], "agreement": {"margin": 0.05, "all methods": {"on_each_member's_sign": {"agree": 2, "disagree": 0}, "on_each_pair's_order": {"agree": 1, "disagree": 0}}, "PBE0-D3(BJ) against ωB97M-V": {"on_each_member's_sign": {"agree": 2, "disagree": 0}, "on_each_pair's_order": {"agree": 1, "disagree": 0}, "mean_difference": -0.16, "mean_absolute_difference_as_percent_of_the_mean_size": 1.2, "mean_absolute_difference_in_changes_between_members_as_percent_of_their_mean_size": 16.3}, "r²SCAN-D4 against ωB97M-V": {"on_each_member's_sign": {"agree": 2, "disagree": 0}, "on_each_pair's_order": {"agree": 1, "disagree": 0}, "mean_difference": -0.05, "mean_absolute_difference_as_percent_of_the_mean_size": 0.4, "mean_absolute_difference_in_changes_between_members_as_percent_of_their_mean_size": 12.2}, "B2GP-PLYP-D3(BJ) against ωB97M-V": {"on_each_member's_sign": {"agree": 2, "disagree": 0}, "on_each_pair's_order": {"agree": 1, "disagree": 0}, "mean_difference": -0.035, "mean_absolute_difference_as_percent_of_the_mean_size": 0.3, "mean_absolute_difference_in_changes_between_members_as_percent_of_their_mean_size": 14.3}}}, {"quantity": "the threshold at 0 K of dissociative attachment, with the electron on what remains, in eV", "methods_and_checks": ["A threshold is the least energy that an electron has to bring for the parts at rest, with no barrier or resonance calculated, and a negative one means that the step gives out energy. Single points in PySCF, in a triple-zeta basis with diffuse functions (quadruple zeta for CCSD(T)), on ωB97X-D3(BJ) structures, with a shared spin–orbit shift and, unless the value is vertical, zero-point energy. A member may never have been made. Each ion has the lowest form that any start reached. Other isomers weren't searched for, and may lie lower. Thresholds of attachment aren't checked against measurements."], "members": [{"member": "e⁻ + ZrF2(NMe2) → ZrF(NMe2)⁻ + F", "ωB97M-V": 6.29, "PBE0-D3(BJ)": 6.28, "r²SCAN-D4": 6.43, "B2GP-PLYP-D3(BJ)": 6.35, "CCSD(T)": 6.22}, {"member": "e⁻ + ZrF2(NMe2)2 → ZrF(NMe2)2⁻ + F", "ωB97M-V": 6.46, "PBE0-D3(BJ)": 6.32, "r²SCAN-D4": 6.45, "B2GP-PLYP-D3(BJ)": 6.37}], "agreement": {"margin": 0.05, "all methods": {"on_each_member's_sign": {"agree": 2, "disagree": 0}, "on_each_pair's_order": {"agree": 0, "disagree": 0, "too_close_to_tell": 1}}, "PBE0-D3(BJ) against ωB97M-V": {"on_each_member's_sign": {"agree": 2, "disagree": 0}, "on_each_pair's_order": {"agree": 0, "disagree": 0, "too_close_to_tell": 1}, "mean_difference": -0.075, "mean_absolute_difference_as_percent_of_the_mean_size": 1.2, "mean_absolute_difference_in_changes_between_members_as_percent_of_their_mean_size": 76.5}, "r²SCAN-D4 against ωB97M-V": {"on_each_member's_sign": {"agree": 2, "disagree": 0}, "on_each_pair's_order": {"agree": 0, "disagree": 0, "too_close_to_tell": 1}, "mean_difference": 0.065, "mean_absolute_difference_as_percent_of_the_mean_size": 1.2, "mean_absolute_difference_in_changes_between_members_as_percent_of_their_mean_size": 88.2}, "B2GP-PLYP-D3(BJ) against ωB97M-V": {"on_each_member's_sign": {"agree": 2, "disagree": 0}, "on_each_pair's_order": {"agree": 0, "disagree": 0, "too_close_to_tell": 1}, "mean_difference": -0.015, "mean_absolute_difference_as_percent_of_the_mean_size": 1.2, "mean_absolute_difference_in_changes_between_members_as_percent_of_their_mean_size": 88.2}}}]}